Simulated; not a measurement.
{"material": "amorphous Al₆₇Si₁₈Bi₁₅ oxide", "nominal_atomic_percent": {"Al": 25.87, "Bi": 5.79, "O": 61.39, "Si": 6.95}, "how_its_cells_were_made": "The learned potential PET-MAD-S 1.6 cooled 6 melts of about 101 atoms (starting temperature 3200 to 3400 K) at 71 to 76 K/ps, with its pressure corrected to DFT's, to 45% of their starting temperature, and then to 300 K in a few ps. VASP, in r²SCAN+rVV10 without spin, then relaxed each glass's atoms and volume at 0 K. Springs kept the hot anions from pairing. So fast a quench leaves more disorder than a real glass has, and the composition may really crystallise or unmix.", "cell": "Number 1 of 6. One cell's values scatter about the glass's.", "atoms_in_the_cell": {"Al": 26, "Bi": 6, "O": 62, "Si": 7}, "structure": {"method": "A learned potential's quench, last relaxed in r²SCAN+rVV10 by our DFT code.", "cubic_cell_side_angstrom": 10.777, "positions_angstrom": {"Al": [[2.27, 6.53, 4.17], [10.48, 0.01, 2.13], [2.01, 3.36, 7.2], [2.58, 6.83, 7.14], [6.78, 7.88, 0.72], [0.01, 5.07, 9.91], [2.4, 2.96, 10.36], [3.14, 5.33, 9.4], [0.85, 8.61, 6.06], [9.31, 4.53, 4.28], [5.0, 5.03, 4.31], [8.07, 9.38, 3.57], [8.65, 7.27, 6.14], [1.87, 8.56, 9.3], [9.97, 9.4, 8.13], [1.81, 8.36, 1.79], [3.55, 1.29, 5.83], [5.16, 0.3, 3.73], [7.44, 6.74, 3.03], [5.89, 5.21, 0.27], [9.98, 8.02, 0.22], [7.4, 6.91, 9.14], [10.56, 5.94, 2.01], [0.7, 0.93, 8.95], [4.74, 7.99, 3.01], [4.24, 7.78, 10.41]], "Bi": [[10.59, 1.72, 5.45], [7.52, 1.66, 2.18], [5.26, 8.86, 6.47], [6.88, 2.7, 5.89], [1.82, 3.65, 3.23], [7.75, 3.14, 9.5]], "O": [[0.04, 3.65, 4.43], [4.24, 1.16, 9.26], [7.54, 7.25, 7.46], [9.93, 8.43, 6.61], [0.15, 7.8, 1.84], [0.12, 3.98, 1.77], [1.16, 1.95, 0.35], [5.07, 8.33, 1.31], [9.3, 5.53, 5.86], [8.22, 3.18, 4.21], [0.08, 8.49, 9.47], [0.06, 0.06, 7.53], [6.81, 6.16, 1.41], [10.24, 6.19, 0.29], [5.18, 1.35, 2.21], [6.98, 0.04, 3.53], [5.68, 6.6, 3.68], [1.3, 9.8, 4.92], [3.31, 2.99, 1.14], [1.79, 8.48, 7.5], [2.94, 7.77, 3.07], [1.43, 6.99, 5.61], [1.49, 10.06, 2.24], [0.77, 1.19, 3.5], [8.49, 3.7, 7.55], [9.9, 3.59, 10.33], [2.95, 7.03, 8.97], [5.91, 3.45, 0.68], [4.21, 9.21, 9.09], [3.8, 2.66, 7.04], [4.27, 5.88, 10.74], [2.52, 8.31, 0.22], [5.96, 7.58, 9.89], [3.28, 0.5, 4.06], [9.78, 9.88, 0.67], [6.11, 2.66, 8.17], [4.98, 3.8, 3.06], [9.76, 1.61, 1.64], [7.04, 5.18, 9.64], [2.03, 10.48, 9.29], [5.21, 1.34, 5.18], [1.9, 2.1, 5.8], [1.19, 5.74, 3.05], [1.69, 4.64, 10.19], [9.91, 1.12, 9.78], [4.07, 7.29, 6.26], [0.21, 3.6, 6.95], [2.53, 5.05, 7.58], [10.16, 5.65, 8.39], [7.97, 7.88, 4.62], [9.04, 5.79, 3.07], [5.03, 9.3, 4.2], [3.27, 5.17, 4.52], [8.3, 7.74, 10.47], [7.6, 8.36, 2.24], [8.53, 9.91, 8.96], [3.68, 10.67, 7.0], [9.54, 10.24, 3.47], [3.91, 3.66, 9.44], [1.73, 2.35, 8.7], [6.01, 4.5, 5.61], [7.57, 0.55, 0.29]], "Si": [[4.79, 2.9, 1.76], [1.8, 10.72, 3.73], [3.55, 10.59, 8.66], [9.78, 4.63, 7.22], [4.56, 2.54, 8.47], [10.58, 2.71, 0.76], [8.88, 10.74, 10.31]]}}, "density": {"method": "The volume that VASP's r²SCAN+rVV10 gave after the learned potential's quench.", "known_error": "It was 4% from the measured density (root mean square) in 45 oxide glasses and dense films.", "g_per_cm3": 4.17}, "thermal_conductivity": {"method": "Calculated by the harmonic theory of Allen and Feldman, in r²SCAN+rVV10 without spin, by our plane-wave PAW DFT code. That relaxed the cell's atoms again at its volume, to 0.003 eV/Å, and found its force constants by perturbation theory, at 500 eV and Γ. They were interpolated to 4×4×4 wavevectors, with the long-ranged forces of the Born charges. A mode's diffusivity sums its couplings to the others by the heat flux, and we gave that sum's delta function a Gaussian's standard deviation of 1.4 meV, which is four spacings of the lower half of the modes. The modes have Bose–Einstein statistics, and the structure is frozen at every temperature. Anharmonicity, the long free paths of sound waves, any electrons' heat and a film's interfaces are left out.", "known_error": "It usually reads low, and it failed its check on films. For about 55 bulk oxide glasses at room temperature, it gave a median 0.8 of the measured value, and 0.65 to 1.1 for eight in ten. About a quarter of those were measured as diffusivities, which we multiplied by our own heat capacities. For 19 oxide and nitride films the median was 0.8 too, but that range was 0.5 to 1.6, and it predicted the changes between one laboratory's films no better than assuming none. In–Zn and In–Ga–Zn oxides read 0.45 to 0.75, and no oxide of Hf or Zr could be checked. Other temperatures are nearly unchecked, and the cold values can be much lower still, as Si₃N₄'s was at 100 K.", "at_300_k_w_per_m_k": 0.941, "along_x_y_and_z_at_300_k_w_per_m_k": [0.881, 0.937, 1.01], "by_temperature_w_per_m_k": {"100 K": 0.368, "150 K": 0.575, "200 K": 0.736, "250 K": 0.854, "300 K": 0.941, "400 K": 1.05, "500 K": 1.12, "600 K": 1.16}}, "dielectric_response": {"method": "Perturbation theory in r²SCAN+rVV10 by our DFT code, on a shifted 2×2×2 mesh, with the ions' part from the harmonic modes at Γ. One soft mode can dominate that part in a cell.", "known_error": "These weren't themselves checked against measurements. In 356 oxide cells both constants were a median 2% above those of a method in VASP, whose static constant erred by about 25% against measured oxides. That one was 1.6 to 1.8 times too high for five of nine films with much La or Zr, and only 0.4 to 0.6 of the four highest measured constants, those of Nb₂O₅, SrTa₂O₆, LaLuO₃ and a bismuth borate.", "electronic_dielectric_constant": 3.07, "static_dielectric_constant": 10.4, "mean_born_charges_e": {"Al": 2.82, "Bi": 3.72, "O": -1.9, "Si": 3.2}}, "run_times": ["r²SCAN+rVV10 relaxation, perturbation theory with a field and Allen–Feldman sums in our DFT code (101 atoms): 381 s on 16 vCPUs (AMD EPYC)."]}